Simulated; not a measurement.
{"material": "amorphous W₆₇B₃₃", "nominal_atomic_percent": {"B": 33.0, "W": 67.0}, "how_its_cells_were_made": "The learned potential PET-MAD-S 1.6 cooled 6 melts of about 100 atoms (starting temperature 4500 K) at 120 K/ps, with its pressure corrected to DFT's, to 45% of their starting temperature, and then to 300 K in a few ps. VASP, in r²SCAN at one k-point, without spin, then relaxed each glass's atoms and volume at 0 K. So fast a quench leaves more disorder than a real glass has, and the composition may really crystallise or unmix.", "cell": "Number 4 of 6. One cell's values scatter about the glass's.", "atoms_in_the_cell": {"B": 34, "W": 69}, "structure": {"method": "A learned potential's quench, relaxed in r²SCAN by VASP.", "cubic_cell_side_angstrom": 10.992, "positions_angstrom": {"B": [[0.61, 0.84, 1.43], [1.04, 7.96, 2.94], [9.18, 0.33, 3.41], [5.0, 3.07, 5.68], [6.27, 10.14, 5.97], [5.65, 5.52, 2.86], [0.21, 3.71, 5.23], [8.8, 7.6, 1.38], [6.31, 6.74, 9.31], [2.73, 5.3, 6.41], [5.81, 6.18, 6.01], [8.35, 3.42, 2.6], [3.76, 0.24, 4.29], [7.62, 0.39, 6.1], [2.25, 1.2, 7.02], [9.8, 6.16, 8.03], [8.66, 5.9, 4.7], [4.51, 8.31, 0.95], [1.8, 4.08, 3.44], [3.41, 8.55, 7.79], [4.66, 6.04, 9.4], [2.8, 4.19, 7.87], [4.98, 8.71, 4.48], [1.52, 4.64, 10.93], [8.03, 2.21, 9.19], [7.83, 8.02, 2.77], [9.11, 2.46, 7.76], [9.88, 6.2, 1.53], [8.8, 8.8, 10.88], [0.35, 3.94, 9.65], [5.49, 3.65, 0.43], [0.49, 8.63, 4.59], [10.21, 9.34, 7.06], [3.6, 1.69, 9.87]], "W": [[2.79, 6.49, 8.29], [7.28, 9.81, 4.03], [1.75, 2.43, 8.79], [1.42, 2.89, 1.31], [3.73, 7.24, 5.74], [10.92, 8.06, 0.76], [5.79, 1.16, 4.93], [2.42, 8.94, 1.17], [7.88, 0.24, 10.58], [3.72, 4.04, 9.99], [8.96, 0.19, 8.04], [7.62, 6.29, 7.39], [1.68, 0.23, 5.21], [2.55, 0.32, 2.37], [4.76, 10.64, 0.07], [6.98, 0.88, 2.1], [5.61, 5.95, 0.52], [4.86, 4.77, 7.21], [1.08, 5.83, 1.97], [2.88, 6.57, 0.05], [6.21, 10.95, 8.01], [4.29, 2.17, 7.7], [8.82, 9.82, 1.89], [0.5, 1.96, 3.73], [6.87, 4.46, 5.03], [5.67, 8.16, 7.15], [4.12, 1.99, 1.07], [3.3, 10.75, 8.54], [10.54, 10.47, 10.8], [7.76, 3.23, 0.35], [8.07, 9.02, 6.57], [9.86, 7.48, 3.46], [2.31, 3.19, 5.86], [8.51, 2.07, 4.48], [4.12, 4.89, 4.5], [5.83, 1.89, 9.92], [10.06, 10.62, 5.33], [1.43, 8.76, 6.68], [10.92, 2.0, 6.65], [9.63, 1.71, 1.7], [10.18, 7.19, 6.09], [4.1, 7.18, 2.79], [3.67, 4.55, 1.85], [9.24, 4.3, 6.2], [0.39, 6.17, 9.71], [6.98, 2.59, 7.16], [3.54, 2.35, 3.69], [0.18, 10.14, 2.83], [6.07, 3.29, 2.68], [7.83, 5.7, 2.31], [1.95, 0.47, 10.7], [1.68, 8.74, 9.52], [1.43, 6.27, 4.75], [0.59, 10.87, 8.09], [4.62, 8.32, 9.73], [4.9, 10.12, 2.69], [8.42, 6.42, 10.46], [6.51, 7.15, 4.25], [10.14, 4.54, 3.45], [4.1, 10.12, 6.18], [9.95, 8.37, 8.93], [7.26, 8.79, 9.23], [0.65, 4.84, 7.37], [2.69, 9.06, 4.02], [10.15, 4.27, 0.6], [6.71, 8.4, 0.91], [9.12, 4.28, 9.0], [10.29, 1.91, 9.85], [6.45, 4.43, 9.34]]}}, "density": {"method": "The volume that VASP's r²SCAN gave after the learned potential's quench.", "known_error": "Against 31 measured amorphous metals it was 3% high on average, and its root-mean-square error in a change was 9%.", "g_per_cm3": 16.3}, "resistivity": {"method": "Calculated by the Kubo–Greenwood formula, in r²SCAN without spin, by our plane-wave PAW DFT code, at 500 eV on a shifted 3×3×3 mesh. The formula's delta function is broadened to a half-width of 0.1 eV at 1/e of its height. The conductivity is averaged over the axes. The structure is VASP's relaxed one, with no thermal motion, so the temperature enters only by the Fermi function. Spin–orbit coupling, localisation beyond the cell, and a real sample's impurities, voids and surfaces are left out.", "known_error": "It narrowly missed our bar on 93 measured amorphous metals with under 40% of Mn, Fe and Co. It was about 10% low on average, and the root-mean-square error of the logarithm was 26% (32% among films), against 53% for one constant. By a split made afterwards, the 71 that are based on transition metals give 21% against 28%, with 83% of clearly different pairs in the right order, where our bar is 85%. All ten that measure over 300 µΩ cm came out at 0.4 to 0.7 of that. Only one of the 93 held nitrogen, and none was a boride or phosphide of an early transition metal.", "at_300_k_microohm_cm": 142.0, "at_other_broadenings_microohm_cm": {"0.05 eV": 143.0, "0.2 eV": 151.0, "0.4 eV": 154.0}, "notes_on_the_results": {"cautions": ["Among the checked alloys that were calculated at 100 to 200 µΩ cm, one constant did as well as this method (22%), so a small difference from another such alloy may not be real."]}}, "density_of_states": {"method": "Our sums over the same levels, in r²SCAN without spin, by our plane-wave PAW DFT code, each broadened by exp(−x²/s²) with s = 0.15 eV, and counting both spins.", "known_error": "It wasn't checked against measurements. A measured Sommerfeld coefficient is larger than the bare one, by the electrons' coupling to vibrations and spins.", "at_the_fermi_level_per_ev_and_atom": 0.45}, "run_times": ["r²SCAN ground state and Kubo–Greenwood sums in our DFT code (103 atoms): 141 s on 16 vCPUs (AMD EPYC)."]}